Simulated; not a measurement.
{"formula": "MgTiRhAl", "space_group": "F-43m", "property": "effective masses", "method": {"name": "r²SCAN without spin–orbit coupling or phonons, as the bare bands' conductivity masses, averaged over each edge's carriers at 300 K", "program": "The DFT code and BoltzTraP2 26.3.1", "known_error": "We have no test on the edges of a gap that may lie between d levels, whose masses depend strongly on the functional."}, "notes": ["The distance to the next band is the least at one k-point, among the states within 0.1 eV of the edge.", "Spin–orbit coupling splits a degenerate valence top, and in our tests on nine cubic crystals made the holes' density-of-states mass 1.8 times lighter.", "The remaining notes are on the crystal's structure and ground state.", "In an intermetallic compound, boride, carbide or silicide of a transition metal, the gap in r²SCAN can be too wide as well as too narrow."], "structure": {"cell": {"a": 6.227}, "sites": [["Mg", "4a", 0, 0, 0], ["Ti", "4c", 0.25, 0.25, 0.25], ["Rh", "4b", 0.5, 0.5, 0.5], ["Al", "4d", 0.75, 0.75, 0.75]], "relaxed_in": "r²SCAN", "starting_structure": "a calculated one from the Open Quantum Materials Database"}, "values": {"electron_mass_mₑ": 1.5, "electron_density_of_states_mass_mₑ": 3.0, "effective_density_of_conduction_states_at_300_K_per_cm3": 1.3e+20, "conduction_bottom_at": "X", "distance_to_the_next_conduction_band_eV": 0.25, "hole_mass_mₑ": 1.3, "hole_density_of_states_mass_mₑ": 7.2, "effective_density_of_valence_states_at_300_K_per_cm3": 4.9e+20, "valence_top_at": "L", "distance_to_the_next_valence_band_eV": 0.0}, "ground_state": {"method": "r²SCAN", "program": "dft", "energy_above_hull_meV_per_atom": 64, "magnetic_order": "none"}, "notes_on_the_results": {"notes": ["Two bands meet at the valence top."]}, "run_times": {"this_property": ["r²SCAN single point with band energies, 7 runs (4 atoms, 7×7×7 k-mesh): from 4 s (bands at 1 k-point) to 14 s (bands at 227 k-points) on 4 vCPUs (AMD EPYC), summing to 71 s.", "BoltzTraP2, band interpolation and Boltzmann transport (4 atoms, 5 bands, 690 irreducible k-points): 51 s on 4 vCPUs (AMD EPYC).", "Together these used 8.1 vCPU-minutes."]}}